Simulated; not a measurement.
{"formula": "FrCuAm2S4", "space_group": "Cmcm", "property": "electric field gradients and quadrupole couplings", "method": {"name": "r²SCAN+rVV10", "program": "dft", "known_error": "In our tests on 74 crystals, none a known magnet or with a U, 83 quadrupole couplings lay typically 10% from the measured ones, but small ones can be far off, and in four salts with nearly degenerate d orbitals Fe's Mössbauer splittings were mostly 1.6 to 3 times too large."}, "notes": ["The gradients are for atoms at rest. Vzz is the tensor's principal value of largest size. A coupling is the size of eQVzz/h, for the isotope's tabulated quadrupole moment Q (Stone, IAEA, INDC(NDS)-0833, 2021). A site's number counts its element's sites in the structure's order.", "Spin–orbit coupling is left out, which can move the gradients at and beside Am. In our tests it moved some heavy elements' by next to nothing, and Bi's in Bi₂Se₃ by over half.", "We haven't compared a gradient at Fr with measurement, so the known error doesn't cover it.", "The gradients are those of the magnetic state, whose order, uneven filling of the orbitals or slight distortion can give a site a gradient or an asymmetry that the structure's symmetry forbids. Where it makes a site's atoms differ, the largest is given. An NQR line leaves out the hyperfine field of that order, which would split it.", "The remaining notes are on the crystal's structure and ground state.", "Nearly all the compounds of Am and Fr from which the hull is built are copies of like elements' compounds, so a missing competing phase is likelier than usual.", "A partly filled 5f shell has several states in r²SCAN, and a calculation can end in one that is up to 0.1 eV per atom above the lowest, with another gap and another ranking of the magnetic orders. In our tests, r²SCAN's volumes for metals with moments on americium ran from 4 to 15% too large. In our tests against measurement, r²SCAN bound trivalent americium too weakly, by about 0.8 eV for each Am atom, and tetravalent by 0.4. So it can make americium divalent where it really isn't.", "The ground state's moments on americium are the spins alone, without the orbital moments that spin–orbit coupling brings. In trivalent americium, the usual kind, the orbital moment cancels the spin, so americium may really have no moment.", "DFT can miss strong correlation in the 5f bands of americium, so the real states at the Fermi level may be quite different.", "r²SCAN+rVV10 can give a metal moments that are too large, or that the real one lacks, and can choose the wrong order."], "caution": "Some of these results are doubtful; see the notes after them.", "structure": {"cell": {"a": 4.058, "b": 14.314, "c": 13.924}, "sites": [["Fr", "4c", 0, 0.1012, 0.25], ["Cu", "4c", 0, 0.8285, 0.25], ["Am", "8f", 0, 0.3662, 0.0565], ["S", "4a", 0, 0, 0], ["S", "4c", 0, 0.4092, 0.25], ["S", "8f", 0, 0.2548, 0.6082]], "relaxed_in": "r²SCAN+rVV10", "starting_structure": "a guess, made by putting other elements into another crystal's structure, with its cell estimated from like compounds, by learned potentials and a fit to DFT's volumes"}, "values": {"sites": {"Fr": {"Vzz_1e21_V_per_m2": 15.1, "asymmetry": 0.65}, "Cu": {"Vzz_1e21_V_per_m2": -2.32, "asymmetry": 0.53, "Vzz_axis": "along a", "isotope": "63Cu", "quadrupole_coupling_size_MHz": 12.3, "highest_NQR_line_MHz": 6.44}, "Am": {"Vzz_1e21_V_per_m2": null}, "S1": {"Vzz_1e21_V_per_m2": -1.94, "asymmetry": 0.08, "isotope": "33S", "quadrupole_coupling_size_MHz": 3.25, "highest_NQR_line_MHz": 1.63}, "S2": {"Vzz_1e21_V_per_m2": 5.3, "asymmetry": 0.26, "isotope": "33S", "quadrupole_coupling_size_MHz": 8.89, "highest_NQR_line_MHz": 4.49}, "S3": {"Vzz_1e21_V_per_m2": 4.0, "asymmetry": 0.18, "isotope": "33S", "quadrupole_coupling_size_MHz": 6.71, "highest_NQR_line_MHz": 3.37}}}, "ground_state": {"method": "r²SCAN+rVV10", "program": "dft", "energy_above_hull_meV_per_atom": 0, "magnetic_order": "ferromagnetic"}, "notes_on_the_results": {"notes": ["In 10²¹ V/m², Vzz comes out as +5.52 (asymmetry 0.73) at Am. That isn't given as a value, since the f shell may be partly filled, and this calculation can't be relied on for which of its orbitals are filled.", "By Löwdin's projections, Cu's d orbitals hold 9.70 electrons, and dxy + dx²−y² − (dxz + dyz)/2 − dz² is −0.01, with z along the axis of Vzz. These counts move charge from anions to cations, so they compare only between sites with like neighbours, and to about 0.03 electron. A positive imbalance makes Vzz more positive, but uneven p orbitals, which aren't counted, often outweigh it.", "At Fr, S1, S2 and S3, a coarser mesh of k-points may change the gradient by up to a quarter, or by 0.04 × 10²¹ V/m² where it is small.", "The remaining notes are on the crystal's structure and ground state.", "Spin–orbit coupling takes the ground state's density of states at the Fermi level from 0.63 to 0.82 per eV per atom. So large a change may come from a sharp peak, and is then unreliable."]}, "run_times": {"this_property": ["r²SCAN+rVV10 single point with electric field gradients, 2 runs (16 atoms, spin-polarised): 2.5 min (240 k-points) and 5.5 min (576 k-points) on 16 vCPUs (Intel Xeon).", "r²SCAN+rVV10 single point (16 atoms, 240 k-points, spin-polarised): 3.8 min on 16 vCPUs (Intel Xeon).", "Together these used 3.2 vCPU-hours."]}}